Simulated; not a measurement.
{"formula": "Rb2AgAsS4", "space_group": "P-1", "property": "Seebeck coefficient against doping and temperature", "of": {"carriers": "electrons"}, "method": {"name": "Boltzmann equation at a constant relaxation time, on r²SCAN's bands with spin–orbit coupling and without rVV10", "program": "The DFT code and BoltzTraP2 26.3.1", "known_error": "In our only tests with gaps over 1 eV in r²SCAN, on three oxides and TiCoSb, whose gaps reach 2.2 eV, it fell short of all 14 measured coefficients, typically by a third. Our checks add no k-points between the lines that a note describes, so a value can occasionally be off by several times what they show, above all where many bands cross near an edge, as in a supercell."}, "notes": ["Each mass is that of one parabolic band with as many electrons and the same conductivity or Seebeck coefficient.", "The values without an axis are for grains of all orientations side by side. In so low a symmetry the axes are the conductivity's principal ones, which are found anew at each doping and temperature.", "While one sign of carrier conducts, the coefficient depends on how the relaxation time changes with energy, and not on its length. The second set of values has scattering in proportion to the density of states, which in doped crystals missed measurements by more, nearly always falling short, and sometimes had the wrong sign.", "Doping only moves the Fermi level in the static crystal's bands, which is crude at 10²¹ per cm³. Phonon drag and polarons are left out, and whether the crystal can be so doped or so heated isn't calculated.", "The remaining notes are on the crystal's structure and ground state.", "r²SCAN+rVV10 puts Cu's and Ag's filled d levels too high, so such a compound's gap is typically 0.6 to 1.1 eV too narrow, and can close."], "values": {"net_doping_per_cm3": [1e+18, 1e+19, 1e+20, 1e+21], "seebeck_coefficient_microvolt_per_K": {"300 K": [-445, -254, -110, -40], "600 K": [-573, -377, -202, -80], "900 K": [-649, -452, -263, -109]}, "seebeck_coefficient_with_scattering_by_density_of_states_microvolt_per_K": {"300 K": [-376, -185, -32, -17], "600 K": [-477, -281, -104, -26], "900 K": [-548, -350, -164, -45]}, "seebeck_coefficient_by_axis_microvolt_per_K": {"best conducting": {"300 K": [-458, -268, -129, -46], "600 K": [-598, -402, -225, -88], "900 K": [-671, -474, -283, -117]}, "second": {"300 K": [-432, -240, -87, 4], "600 K": [-532, -336, -154, -29], "900 K": [-592, -394, -204, -60]}, "third": {"300 K": [-421, -228, -62, -15], "600 K": [-515, -319, -137, -37], "900 K": [-584, -387, -199, -55]}}, "conductivity_over_relaxation_time_1e18_per_ohm_m_s": {"300 K": [0.041, 0.4, 3.2, 19], "600 K": [0.03, 0.3, 2.7, 18], "900 K": [0.024, 0.24, 2.2, 16]}, "conductivity_over_relaxation_time_by_axis_1e18_per_ohm_m_s": {"best conducting": {"300 K": [0.067, 0.67, 6.1, 48], "600 K": [0.059, 0.59, 5.6, 45], "900 K": [0.052, 0.52, 5.0, 42]}, "second": {"300 K": [0.034, 0.32, 2.3, 5.2], "600 K": [0.02, 0.2, 1.6, 5.1], "900 K": [0.013, 0.12, 1.1, 4.7]}, "third": {"300 K": [0.021, 0.2, 1.3, 2.5], "600 K": [0.011, 0.11, 0.81, 2.4], "900 K": [0.0067, 0.066, 0.55, 2.2]}}, "undoped_seebeck_coefficient_microvolt_per_K": {"900 K": -775}, "undoped_seebeck_coefficient_with_scattering_by_density_of_states_microvolt_per_K": {"900 K": -1028}, "undoped_seebeck_coefficient_by_axis_microvolt_per_K": {"best conducting": {"900 K": -863}, "second": {"900 K": -462}, "third": {"900 K": -802}}, "undoped_conductivity_over_relaxation_time_1e18_per_ohm_m_s": {"900 K": 6.4e-05}, "undoped_conductivity_over_relaxation_time_by_axis_1e18_per_ohm_m_s": {"best conducting": {"900 K": 0.00014}, "second": {"900 K": 3.9e-05}, "third": {"900 K": 1.8e-05}}, "undoped_carriers_of_each_sign_per_cm3": {"900 K": 2300000000000000.0}, "fermi_level_above_the_conduction_band_bottom_eV": {"300 K": [-0.07, 0.0, 0.09, 0.27], "600 K": [-0.21, -0.09, 0.05, 0.26], "900 K": [-0.38, -0.2, -0.01, 0.24]}, "conductivity_mass_in_electron_masses": {"300 K": [0.69, 0.71, 0.87, 1.5], "600 K": [0.93, 0.94, 1.1, 1.6], "900 K": [1.2, 1.2, 1.3, 1.7]}, "seebeck_mass_in_electron_masses": {"300 K": [0.68, 0.7, 0.88, 1.3], "600 K": [0.93, 0.94, 1.1, 1.4], "900 K": [1.1, 1.1, 1.2, 1.3]}, "highest_power_factor_over_relaxation_time_1e10_W_per_m_K2_s": {"300 K": 4.5, "600 K": 13, "900 K": 21}, "doping_at_that_power_factor_per_cm3": {"300 K": 3e+20, "600 K": 4e+20, "900 K": 5e+20}, "seebeck_coefficient_at_that_power_factor_microvolt_per_K": {"300 K": -76, "600 K": -125, "900 K": -151}, "with_a_coefficient_of_at_least_100_microvolt_per_K": {"highest_power_factor_over_relaxation_time_1e10_W_per_m_K2_s": {"300 K": 4.1}, "doping_at_that_power_factor_per_cm3": {"300 K": 1e+20}, "seebeck_coefficient_at_that_power_factor_microvolt_per_K": {"300 K": -101}}, "gap_of_these_bands_eV": 1.9}, "structure": {"cell": {"a": 6.708, "b": 6.953, "c": 10.945, "alpha": 94.98, "beta": 108.74, "gamma": 111.09}, "sites": [["Rb", "2i", 0.0578, 0.0174, 0.306], ["Rb", "2i", 0.3472, 0.7324, 0.1023], ["Ag", "2i", 0.3017, 0.5985, 0.4159], ["As", "2i", 0.3629, 0.6442, 0.7357], ["S", "2i", 0.055, 0.5637, 0.785], ["S", "2i", 0.3295, 0.224, 0.086], ["S", "2i", 0.3311, 0.3549, 0.6188], ["S", "2i", 0.3759, 0.877, 0.614]], "relaxed_in": "r²SCAN+rVV10", "starting_structure": "a calculated one from the Open Quantum Materials Database"}, "ground_state": {"method": "r²SCAN+rVV10", "program": "dft", "energy_above_hull_meV_per_atom": 0, "magnetic_order": "none"}, "notes_on_the_results": {"notes": ["The bands have a gap of 1.90 eV, against a gap of 1.90 eV without spin–orbit coupling.", "Within 0.3 eV of their bottom, the conduction bands have minima at Γ (one valley).", "The sums count the calculated bands' states within 1.2 eV of the band edges, with BoltzTraP2's limit on the Fermi function's argument (fd._FD_XMAX) set to 60. For the second set, our script finds the mean squared velocity at each energy in bins of 0.005 meV, on up to eight randomly shifted k-meshes.", "BoltzTraP2 interpolated the bands from 561 k-points that symmetry leaves distinct, and misses further points near the edges by about 1 meV. The crystal's lattice planes lie up to 10.1 Å apart, so each k-point near a band edge was put on a line of 12 across the zone, at right angles to those planes. As a check, the sums were repeated with lines of half as many, and with a Fourier series that is smoother from one line to the next, each time with other random shifts. That changes the given tables of Seebeck coefficients and conductivities by 2% or less, with a coefficient's size taken as at least 86 μV/K and at most 500.", "The undoped values hang on the gap, and the coefficient above all on the assumption that electrons and holes have the same relaxation time. At 900 K they hold only for a perfect crystal, since a real one's defects can outnumber so few carriers. At 300 and 600 K so few carriers cross the gap that they aren't given.", "The highest power factor is sought among the dopings of 10¹⁷ to 10²¹ per cm³ that give the coefficient the carriers' own sign, and leave the Fermi level within 0.5 eV of the gap. At 300 K its coefficient is under 100 μV/K in size, so the carriers' own conduction of heat would leave a poor thermoelectric."]}, "run_times": {"this_property": ["r²SCAN single point (16 atoms, 24 k-points): 17 s on 4 vCPUs (AMD EPYC).", "r²SCAN single point (16 atoms, 90 k-points): 14 s on 16 vCPUs (AMD EPYC).", "r²SCAN single point with band energies, 2 runs (16 atoms, 24 k-points): 9 s (bands at 21 k-points) and 17 s (bands at 105 k-points) on 16 vCPUs (AMD EPYC).", "r²SCAN+SOC single point with band energies, 3 runs (16 atoms, 24 k-points): from 36 s (bands at 43 k-points) to 98 s (bands at 173 k-points) on 16 vCPUs (AMD EPYC), summing to 2.9 min.", "r²SCAN+SOC single point with band energies, 2 runs (16 atoms, 24 k-points): 1.8 min (bands at 167 k-points) and 2.7 min (bands at 166 k-points) on 16 vCPUs (Intel Xeon).", "BoltzTraP2, band interpolation and Boltzmann transport, 3 runs (16 atoms, 12 bands): from 19 s to 23 s (both of those: 561 irreducible k-points) on 4 vCPUs (AMD EPYC), summing to 64 s.", "BoltzTraP2, band interpolation and search for valleys (16 atoms, 12 bands, 234 irreducible k-points): 3 s on 4 vCPUs (Intel Xeon).", "Together these used 2.2 vCPU-hours."]}}